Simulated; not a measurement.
{"material": "Fm-3m NbC(100) on I4₁/amd YSi₂(001)", "family": "joints between two conductors", "design": {"substrate": "YSi2", "film": "NbC", "fit": 1}, "method": "One abrupt interface between two stoichiometric slabs in vacuum, at 0 K, with the film strained to the substrate. Indices are on the axes of each space group's standard setting. Each crystal was relaxed beforehand in r²SCAN+rVV10 in VASP. The learned potential PET-MAD ranked its faces and endings, and with D3 chose the arrangement, and but for magnetic metals and some other magnets set the film's thinning and inner displacements and each slab's far face, which DFT holds as they are. r²SCAN+rVV10 in our DFT code (PAW, 480 eV, dipole correction) relaxed up to 6 Å on each side of the interface, and the same atoms of each slab alone, for up to three pairs of endings. The values are those of the pair with the highest work of separation less the cost of its two cuts, which is the potential's less what the bare slabs gain in DFT.", "check_against_measurements": {"summary": "The works were compared with published values for 30 pairs. The 6 pairs of solid elements, whose values rest on estimated surface energies, were 0.27 J/m² off (root mean square), but the 24 of a metal on a carbide, nitride or boride, mostly measured as liquid drops and then raised by 28% (the median by which the solid metals' calculated surface energies exceed their liquids' measured surface tensions), were 1.3 J/m² too high on average, and their differences hardly beat predicting none (1.15 against 1.26 J/m²). The work functions of 41 faces, nearly all of elements, were 0.31 eV off, and 0.11 eV too low on average. Works between other compounds, and the distance, are unchecked. About a fifth of the library was added after this comparison: most of its magnets, ordered alloys and semimetals, every crystal of over 24 atoms, and those with Pr, Nd or a noble gas.", "properties": {"work of separation": {"bar": "missed, with an error in a change of 1.18 J/m², against a bar of 0.45 and 1.44 for predicting no change", "least_change_taken_as_resolved": "1.45 J/m²"}, "contact potential": {"bar": "missed, with an error in a change of 0.41 eV, against a bar of 0.30 and 0.82 for predicting no change", "least_change_taken_as_resolved": "0.45 eV"}}}, "warnings": ["Nothing tests how far the two crystals would react in time, or whether this interface could be grown. Other faces, endings or oxygen contents can give very different values."], "caution": "Some of these results are doubtful; see the notes after them.", "substrate": {"formula": "YSi2", "space_group": "I4_1/amd", "lattice_lengths_A": [3.953, 3.953, 14.593], "face": "(001)", "cells_in_the_ending": 1, "outer_planes_before_relaxing": "Si, Y at 1.2 Å, Si at 2.4 Å", "on_the_relaxed_bare_face": "each element's outermost atom lies at a depth of 0.0 Å for Si and 1.1 Å for Y", "bare_work_function_eV": 4.53}, "film": {"formula": "NbC", "space_group": "Fm-3m", "lattice_lengths_A": [4.475, 4.475, 4.475], "face": "(100)", "cells_in_the_ending": 1, "outer_planes_before_relaxing": "NbC, NbC at 2.2 Å", "on_the_relaxed_bare_face": "each element's outermost atom lies at a depth of 0.0 Å for C and 0.2 Å for Nb", "note": "The lattice lengths are the unstrained crystal's, and the bare levels the strained film's.", "bare_work_function_eV": 3.63}, "fit": "8 cells of NbC(100) on 5 of YSi₂(001), with [010] along [2-10], in 78.1 Å² and 156 atoms; the film is strained by −1.2% and −1.2% in the plane and +0.5% along its normal", "values": {"work_of_separation_J_per_m2": 1.51, "shortest_distance_across_A": 1.85, "contact_potential_eV": -0.9}, "standard_errors": {}, "definitions": {"work_of_separation_J_per_m2": "The energy to part the interface into two relaxed slabs, with the film still strained.", "shortest_distance_across_A": "The shortest distance between an atom of the substrate and one of the film.", "contact_potential_eV": "The film's work function less the substrate's, on the bare faces that join."}, "search": ["the learned potential PET-MAD, with D3's dispersion, relaxed 32 placings, and has a work of separation of 1.60 J/m² for this one", "YSi₂ ends, before relaxing and in one cell of its face, in Si, Y at 1.2 Å, Si at 2.4 Å", "NbC ends, before relaxing and in one cell of its face, in NbC, NbC at 2.2 Å"], "other_endings": [], "bonding": "shortest distance across 1.85 Å (C–Si, the film's atom first); contacts within 1.17 times their covalent radii and 0.7 Å of both atoms' shortest: C–Si 6.4 per nm² at 1.85–1.99 Å, Nb–Si 1.3 per nm² at 2.67 Å, C–Y 1.3 per nm² at 2.95 Å", "structure": {"cell_A": [[3.953, 7.905, 0.0], [-7.905, 3.953, 0.0], [0.0, 0.0, 40.32]], "symbols": "Si Y Si Si Y Si Si Y Si Si Y Si Si Y Si Si Y Si Si Y Si Si Y Si Si Y Si Si Y Si Si Y Si Si Y Si Si Y Si Si Y Si Si Y Si Si Y Si Si Y Si Si Y Si Si Y Si Si Y Si Nb C Nb C Nb C Nb C Nb C Nb C Nb C Nb C Nb C Nb C Nb C Nb C Nb C Nb C Nb C Nb C Nb C Nb C Nb C Nb C Nb C Nb C Nb C Nb C Nb C Nb C Nb C Nb C Nb C Nb C Nb C Nb C Nb C Nb C Nb C Nb C Nb C Nb C Nb C Nb C Nb C Nb C Nb C Nb C Nb C Nb C Nb C Nb C", "substrate_atoms": 60, "positions_from_the_learned_potential_A": [[-1.97, 3.95, 6.99], [-3.95, 5.93, 8.09], [-1.97, 3.95, 9.28], [-1.97, 5.93, 10.53], [-3.95, 3.95, 11.72], [-1.98, 5.93, 12.84], [-3.95, 5.93, 14.09], [-1.97, 3.95, 15.23], [-3.98, 6.08, 16.45], [-3.93, 4.07, 17.57], [-2.1, 6.17, 18.87], [0.09, 8.07, 20.1], [-1.97, 7.9, 6.99], [-3.95, 9.88, 8.09], [-1.97, 7.9, 9.28], [-1.97, 9.88, 10.53], [-3.95, 7.9, 11.72], [-1.98, 9.88, 12.84], [-3.95, 9.88, 14.09], [-1.98, 7.9, 15.22], [-4.02, 9.89, 16.45], [-4.1, 7.99, 17.89], [-1.82, 9.9, 18.46], [-3.96, 3.72, 19.99], [-5.93, 3.95, 6.99], [0.0, 1.97, 8.09], [-5.93, 3.95, 9.28], [-5.93, 5.93, 10.53], [-3.95, 11.86, 11.72], [-5.93, 5.93, 12.84], [0.0, 1.98, 14.09], [-5.9, 3.96, 15.23], [0.08, 1.92, 16.45], [3.92, 7.86, 17.82], [-5.87, 5.88, 19.05], [-3.71, 10.33, 20.36], [-5.93, 7.9, 6.99], [0.0, 5.93, 8.09], [-5.93, 7.9, 9.28], [1.98, 5.93, 10.53], [-0.0, 3.95, 11.72], [1.98, 5.93, 12.84], [0.0, 5.93, 14.09], [1.95, 3.96, 15.22], [-0.03, 5.83, 16.46], [-0.06, 3.87, 17.78], [1.63, 5.71, 19.23], [-0.37, 0.99, 20.36], [1.98, 7.9, 6.99], [0.0, 9.88, 8.09], [1.98, 7.9, 9.28], [-1.97, 1.97, 10.53], [-0.0, 7.9, 11.72], [-1.98, 1.98, 12.84], [-3.95, 1.98, 14.09], [1.97, 7.89, 15.25], [-3.95, 1.98, 16.34], [0.01, 7.82, 17.61], [-2.09, 1.94, 18.44], [-1.17, 3.95, 20.3], [-5.45, 6.14, 33.1], [0.48, 3.17, 33.33], [0.48, 3.17, 30.97], [-5.45, 6.14, 31.03], [-5.45, 6.14, 28.77], [0.48, 3.17, 28.77], [0.49, 3.18, 26.5], [-5.45, 6.13, 26.5], [-5.44, 6.12, 24.24], [0.48, 3.18, 24.28], [0.58, 3.18, 22.13], [-5.44, 6.15, 21.81], [-3.47, 10.09, 33.1], [2.46, 7.12, 33.33], [2.46, 7.12, 30.97], [-3.47, 10.09, 31.03], [-3.47, 10.09, 28.77], [2.46, 7.12, 28.77], [2.46, 7.11, 26.52], [-3.47, 10.09, 26.55], [-3.48, 10.1, 24.3], [2.44, 7.14, 24.31], [2.4, 7.12, 22.17], [-3.48, 10.09, 22.18], [-4.46, 3.17, 33.1], [-6.43, 4.16, 33.33], [-6.44, 4.16, 30.97], [-4.46, 3.17, 31.03], [-4.46, 3.17, 28.77], [-6.44, 4.16, 28.77], [-6.43, 4.16, 26.5], [-4.46, 3.16, 26.49], [-4.48, 3.17, 24.2], [-6.43, 4.16, 24.25], [-6.37, 4.17, 22.05], [-4.44, 3.16, 21.87], [-1.49, 4.16, 33.1], [-3.47, 5.15, 33.33], [-3.47, 5.15, 30.97], [-1.49, 4.16, 31.03], [-1.5, 4.16, 28.77], [-3.47, 5.15, 28.77], [-3.47, 5.16, 26.49], [-1.5, 4.15, 26.53], [-1.51, 4.18, 24.27], [-3.48, 5.14, 24.26], [-3.49, 5.22, 22.09], [-1.5, 4.12, 22.14], [-2.48, 7.13, 33.1], [-4.46, 8.11, 33.33], [-4.46, 8.11, 30.97], [-2.48, 7.12, 31.03], [-2.48, 7.12, 28.77], [-4.46, 8.11, 28.77], [-4.46, 8.11, 26.44], [-2.49, 7.12, 26.49], [-2.46, 7.12, 24.22], [-4.46, 8.11, 24.21], [-4.47, 8.09, 22.09], [-2.52, 7.11, 21.84], [0.48, 8.12, 33.1], [-1.49, 9.1, 33.33], [-1.5, 9.1, 30.97], [0.48, 8.11, 31.03], [0.48, 8.11, 28.77], [-1.5, 9.1, 28.77], [-1.5, 9.09, 26.5], [0.48, 8.11, 26.51], [0.43, 8.09, 24.24], [-1.51, 9.1, 24.25], [-1.54, 9.06, 22.07], [0.45, 8.13, 22.02], [-0.5, 1.2, 33.1], [-2.48, 2.18, 33.33], [-2.48, 2.18, 30.97], [-0.51, 1.19, 31.03], [-0.51, 1.19, 28.77], [-2.48, 2.18, 28.77], [-2.49, 2.19, 26.51], [-0.51, 1.19, 26.55], [-0.47, 1.2, 24.29], [-2.49, 2.17, 24.27], [-2.54, 2.19, 22.14], [-0.52, 1.21, 22.18], [1.47, 5.15, 33.1], [-0.5, 6.14, 33.33], [-0.51, 6.14, 30.97], [1.47, 5.15, 31.03], [1.47, 5.15, 28.77], [-0.51, 6.14, 28.77], [-0.51, 6.14, 26.49], [1.47, 5.15, 26.49], [1.45, 5.16, 24.22], [-0.51, 6.12, 24.22], [-0.51, 6.13, 21.98], [1.48, 5.16, 21.87]], "relaxed_positions_A": [[-1.97, 3.95, 6.99], [-3.95, 5.93, 8.09], [-1.97, 3.95, 9.28], [-1.97, 5.93, 10.53], [-3.95, 3.95, 11.72], [-1.98, 5.93, 12.84], [-3.95, 5.93, 14.09], [-1.97, 3.96, 15.25], [-4.01, 5.99, 16.45], [-3.97, 4.04, 17.68], [-1.99, 6.0, 18.73], [0.11, 7.98, 20.22], [-1.97, 7.9, 6.99], [-3.95, 9.88, 8.09], [-1.97, 7.9, 9.28], [-1.97, 9.88, 10.53], [-3.95, 7.9, 11.72], [-1.98, 9.88, 12.84], [-3.95, 9.88, 14.09], [-1.98, 7.9, 15.23], [-4.0, 9.86, 16.47], [-4.05, 7.9, 17.85], [-1.86, 9.84, 18.52], [-4.13, 3.56, 20.26], [-5.93, 3.95, 6.99], [0.0, 1.97, 8.09], [-5.93, 3.95, 9.28], [-5.93, 5.93, 10.53], [-3.95, 11.86, 11.72], [-5.93, 5.93, 12.84], [0.0, 1.98, 14.09], [-5.92, 3.95, 15.24], [0.07, 1.98, 16.49], [3.98, 7.89, 17.77], [-5.88, 5.83, 19.11], [-3.71, 10.11, 20.51], [-5.93, 7.9, 6.99], [0.0, 5.93, 8.09], [-5.93, 7.9, 9.28], [1.98, 5.93, 10.53], [0.0, 3.95, 11.72], [1.98, 5.93, 12.84], [0.0, 5.93, 14.09], [1.96, 3.96, 15.26], [-0.02, 5.83, 16.44], [0.04, 3.92, 17.86], [1.88, 6.01, 18.83], [-0.4, 0.75, 20.41], [1.98, 7.9, 6.99], [0.0, 9.88, 8.09], [1.98, 7.9, 9.28], [-1.97, 1.97, 10.53], [0.0, 7.9, 11.72], [-1.98, 1.98, 12.84], [-3.95, 1.98, 14.09], [1.99, 7.91, 15.23], [-3.95, 2.01, 16.38], [-0.01, 7.86, 17.58], [-2.09, 1.96, 18.54], [-1.15, 3.92, 20.43], [-5.47, 6.06, 33.32], [0.46, 3.1, 33.55], [0.46, 3.1, 31.19], [-5.47, 6.06, 31.24], [-5.47, 6.06, 28.99], [0.46, 3.09, 28.99], [0.44, 3.1, 26.69], [-5.47, 6.06, 26.74], [-5.5, 6.04, 24.51], [0.46, 3.09, 24.47], [0.54, 3.12, 22.33], [-5.47, 6.08, 22.03], [-3.49, 10.02, 33.32], [2.44, 7.05, 33.55], [2.43, 7.05, 31.19], [-3.5, 10.01, 31.24], [-3.5, 10.01, 28.99], [2.43, 7.05, 28.99], [2.44, 7.05, 26.69], [-3.5, 10.01, 26.74], [-3.44, 10.04, 24.45], [2.43, 7.04, 24.47], [2.35, 6.98, 22.35], [-3.51, 10.01, 22.35], [-4.48, 3.1, 33.32], [-6.46, 4.08, 33.55], [-6.46, 4.08, 31.19], [-4.48, 3.09, 31.24], [-4.48, 3.09, 28.99], [-6.46, 4.08, 28.99], [-6.45, 4.09, 26.74], [-4.49, 3.1, 26.72], [-4.51, 3.08, 24.44], [-6.45, 4.09, 24.44], [-6.42, 4.1, 22.15], [-4.45, 3.09, 22.15], [-1.52, 4.09, 33.32], [-3.49, 5.07, 33.55], [-3.5, 5.07, 31.19], [-1.52, 4.08, 31.24], [-1.52, 4.08, 28.99], [-3.5, 5.07, 28.99], [-3.49, 5.07, 26.68], [-1.52, 4.09, 26.73], [-1.49, 4.08, 24.45], [-3.49, 5.07, 24.46], [-3.52, 5.18, 22.29], [-1.53, 4.06, 22.29], [-2.5, 7.05, 33.32], [-4.48, 8.04, 33.55], [-4.48, 8.04, 31.19], [-2.51, 7.05, 31.24], [-2.51, 7.05, 28.99], [-4.48, 8.04, 28.99], [-4.49, 8.03, 26.63], [-2.51, 7.04, 26.73], [-2.45, 7.05, 24.47], [-4.49, 8.04, 24.44], [-4.51, 8.02, 22.36], [-2.53, 7.04, 22.09], [0.46, 8.04, 33.32], [-1.52, 9.03, 33.55], [-1.52, 9.02, 31.19], [0.46, 8.04, 31.24], [0.46, 8.04, 28.99], [-1.52, 9.02, 28.99], [-1.52, 9.02, 26.68], [0.45, 8.03, 26.74], [0.41, 8.05, 24.51], [-1.52, 9.03, 24.42], [-1.56, 8.94, 22.24], [0.44, 8.04, 22.18], [-0.53, 1.12, 33.32], [-2.5, 2.11, 33.55], [-2.51, 2.11, 31.19], [-0.53, 1.12, 31.24], [-0.53, 1.12, 28.99], [-2.51, 2.11, 28.99], [-2.52, 2.1, 26.63], [-0.53, 1.12, 26.73], [-0.49, 1.12, 24.46], [-2.5, 2.11, 24.44], [-2.52, 2.12, 22.36], [-0.55, 1.1, 22.26], [1.45, 5.07, 33.32], [-0.53, 6.06, 33.55], [-0.53, 6.06, 31.19], [1.45, 5.07, 31.24], [1.44, 5.07, 28.99], [-0.53, 6.06, 28.99], [-0.52, 6.08, 26.73], [1.44, 5.07, 26.74], [1.38, 5.07, 24.5], [-0.54, 6.06, 24.43], [-0.54, 6.01, 22.07], [1.43, 5.07, 22.16]], "largest_force_eV_per_A": 0.054}, "notes_on_the_results": {"warnings": ["The joined cell has rearranged, moving an atom of Si in YSi₂ by 2.2 Å, and another search could end elsewhere."]}, "run_times": ["structure search with the learned potential PET-MAD and D3 (156 atoms): 168 s on 16 vCPUs (Intel Xeon).", "r²SCAN+rVV10 relaxation of a slab in our DFT code, 4 runs (60 to 156 atoms): 32 to 675 s each on 16 vCPUs (AMD EPYC, Intel Xeon).", "r²SCAN+rVV10 single point of a slab in our DFT code, 3 runs (60 to 156 atoms): 37 to 230 s each on 16 vCPUs (AMD EPYC)."]}